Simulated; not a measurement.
{"formula": "TiPd5Al", "space_group": "P4/mmm", "property": "relaxed structure and formation energy", "method": {"name": "r²SCAN", "program": "dft", "known_error": "On alloys and other crystals with few anions or none in our tests, it missed measured formation enthalpies by 0.05 eV per atom and volumes by 1.5% on average. Its competing phases and elements may have used any of our builds. Put on one zero, their energies agreed within 0.13 meV per atom in nine of ten, but about one magnetic run in fifty ended in another state."}, "notes": ["A learned potential took the relaxation's first steps, and DFT finished it. No distortion of lower symmetry was looked for, except any that an order of spins or orbitals brings, so the crystal may be unstable against one.", "The hull is built from a list of measured and predicted phases of these elements, in the same method. Most of those were relaxed by a learned potential and then loosely by DFT, which in a few left the potential's cell as it was.", "In our tests the cohesive energies of 22 transition metals missed by 0.4 eV per atom on average, and a compound carries its elements' errors in proportion.", "The states at the Fermi level are averaged over about 0.1 eV.", "A label such as Pd1 counts that element's sites, in the structure's order.", "The formation energy is relative to ω-Ti (lower in r²SCAN than its usual form), fcc Pd (ferromagnetic in r²SCAN, unlike the real metal; the moments lower that metal by about 10 meV per Pd atom) and fcc Al.", "Our list of phases has no other structure of this formula, so none was compared."], "values": {"formation_energy_eV_per_atom": -0.683, "energy_above_hull_meV_per_atom": 48, "cohesive_energy_eV_per_atom": 4.79, "band_gap_eV": 0.0, "states_at_fermi_level_per_eV_per_atom": 0.2, "unenhanced_sommerfeld_coefficient_mJ_per_K2_per_mol_of_atoms": 0.47, "density_g_per_cm3": 9.41, "volume_Å3_per_atom": 15.31, "magnetic_order": "none", "dimensions_of_bonding": 3, "is_polar": false, "nearest_neighbours_Å": {"Pd–Al": 2.49, "Pd–Pd": 2.74, "Ti–Pd": 2.74}, "neighbours": {"Ti": "12 Pd (8 at 2.74 and 4 at 2.80 Å) [cuboctahedron]", "Pd1": "8 Pd at 2.74 Å and 4 Ti at 2.80 Å [cuboctahedron]", "Pd2": "2 Al at 2.49 Å (105° apart), 2 Ti at 2.74 Å and 7 Pd (2 at 2.74, 4 at 2.80 and 1 at 3.03 Å)", "Al": "8 Pd at 2.49 Å [cube]"}, "shortest_distances_of_other_pairs_Å": {"Ti–Ti": 3.96, "Al–Al": 3.96}, "lowest_mixture_of_other_formulas": [{"formula": "TiPd3", "space_group": "P6_3/mmc", "share_of_atoms": 0.571, "formation_energy_eV_per_atom": -0.658, "structure_is_from": "the Materials Project"}, {"formula": "Pd2Al", "space_group": "Pnma", "share_of_atoms": 0.429, "formation_energy_eV_per_atom": -0.828, "structure_is_from": "the Materials Project"}], "energy_above_that_mixture_meV_per_atom": 48}, "structure": {"cell": {"a": 3.963, "c": 6.824}, "sites": [["Ti", "1a", 0, 0, 0], ["Pd", "1c", 0.5, 0.5, 0], ["Pd", "4i", 0, 0.5, 0.2782], ["Al", "1d", 0.5, 0.5, 0.5]], "relaxed_in": "r²SCAN", "before_relaxation": {"source": "a calculated one from the Alexandria database", "space_group": "P4/mmm", "cell": {"a": 3.993, "c": 6.91}, "sites": [["Ti", "1a", 0, 0, 0], ["Pd", "1c", 0.5, 0.5, 0], ["Pd", "4i", 0, 0.5, 0.2779], ["Al", "1d", 0.5, 0.5, 0.5]]}}, "notes_on_the_results": {"notes": ["No lower state came from starting with parallel or opposed spins."]}, "run_times": {"relaxation_and_ground_state": ["The learned potential PET-MAD, first guess at the structure, which DFT may not use (7 atoms): 16 s on 4 vCPUs (AMD EPYC).", "r²SCAN single point, 12 runs: from 10 s (7 atoms, 294 k-points, light settings) to 32 s (14 atoms, 196 k-points, spin-polarised, light settings) on 4 vCPUs (Intel Xeon), summing to 3.4 min.", "r²SCAN single point (14 atoms, 192 k-points, spin-polarised, light settings): 20 s on 16 vCPUs (Intel Xeon).", "r²SCAN relaxation (7 atoms, 384 k-points, 6 steps): 20 s on 4 vCPUs (Intel Xeon).", "r²SCAN single point with band energies (7 atoms, 392 k-points, bands at 205 k-points): 20 s on 4 vCPUs (Intel Xeon).", "Together these used 23 vCPU-minutes."]}}